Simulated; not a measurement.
{"formula": "GeSb2Te4", "space_group": "R3m", "property": "band gap", "method": {"name": "HSE06, without phonons or spin–orbit coupling, but for the values that name the coupling", "program": "dft"}, "notes": ["HSE06's band edges were sought on its k-mesh, at points where the ground state's bands lie at or near their edges, and where its own levels pointed to a narrower gap. So a place that symmetry doesn't fix is usually taken from those bands, and is only rough.", "The change that spin–orbit coupling makes to the gap is from HSE06 made self-consistent with it.", "In our tests on 16 gaps under 4 eV, HSE06 with the coupling was 0.2 eV narrower than measured on average, and it can be 1 eV narrower in an ionic crystal.", "Coordinates of k are in the reciprocal axes of the conventional cell."], "caution": "Some of these results are doubtful; see the notes after them.", "structure": {"cell": {"a": 4.223, "c": 42.779}, "sites": [["Ge", "3a", 0, 0, 0], ["Sb", "3a", 0, 0, 0.2422], ["Sb", "3a", 0, 0, 0.4816], ["Te", "3a", 0, 0, 0.1081], ["Te", "3a", 0, 0, 0.3663], ["Te", "3a", 0, 0, 0.6164], ["Te", "3a", 0, 0, 0.8624]], "relaxed_in": "r²SCAN+rVV10", "starting_structure": "a calculated one from the Materials Project"}, "values": {"band_gap_eV": 0.39, "gap_type": "indirect", "valence_top_at": "zone-boundary point k = (0, 0, 1.5)", "conduction_bottom_at": "near k = (0.06, 0, 0.34)", "least_direct_gap_eV": 0.46, "least_direct_gap_at": "near k = (0.06, 0, 0.38)", "band_gap_with_spin_orbit_eV": 0.0}, "ground_state": {"method": "r²SCAN+rVV10", "program": "dft", "energy_above_hull_meV_per_atom": 17, "band_gap_eV": 0.27, "band_gap_with_spin_orbit_eV": 0.0, "magnetic_order": "none"}, "notes_on_the_results": {"notes": ["At their nearest, the two edges' k-points lie 0.20 Å⁻¹ apart.", "With the coupling, any gap is under 0.05 eV.", "The remaining notes are on the crystal's structure and ground state.", "The crystal's relaxation moved far from the starting structure.", "Another structure of this formula, one from Alexandria in space group R-3m, lies 9 meV per atom below the crystal."], "on_the_method": {"known_error": "In our tests on 27 semiconductors to which it gave under 1 eV, HSE06 missed the measured gap by 0.2 eV on average."}}, "run_times": {"this_property": ["HSE06 single point with band energies, 5 runs (7 atoms, 100 k-points): from 46 s (bands at 12 k-points) to 60 s (bands at 11 k-points) on 16 vCPUs (AMD EPYC), summing to 4.3 min.", "HSE06+SOC single point with band energies (7 atoms, 100 k-points, bands at 3 k-points): 4.0 min on 32 vCPUs (AMD EPYC).", "Together these used 3.3 vCPU-hours."]}}